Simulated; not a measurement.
{"formula": "CsEuCl3", "space_group": "Pm-3m", "property": "lattice thermal conductivity", "of": {"temperature_K": 300}, "method": {"name": "harmonic phonons by finite displacements in r²SCAN+rVV10", "program": "Our DFT code for the forces and phonopy 4.13 for the interpolation, with our own scripts for the force constants and sums", "known_error": "In our tests of r²SCAN, 11 of 136 crystals with a measured structure had an imaginary mode, and in 7 crystals whose lowest mode was at 20i to 73i cm⁻¹, VASP's lay within 9 cm⁻¹ of it."}, "notes": ["The remaining notes are on the crystal's structure and ground state.", "A real form can lie above another if it is made at high pressure or temperature. DFT can also misrank two forms, as r²SCAN puts rutile above anatase, and hcp Co above bcc.", "r²SCAN can make the volume of a compound of divalent Eu 5% too small.", "r²SCAN puts europium's filled 4f states too high, so the real gap may be much wider than r²SCAN's.", "r²SCAN+rVV10 can choose the wrong magnetic order, or give one to a crystal that really has none."], "caution": "Some of these results are doubtful; see the notes after them.", "values": {"conductivity_W_per_m_K": null}, "structure": {"cell": {"a": 5.58}, "sites": [["Cs", "1a", 0, 0, 0], ["Eu", "1b", 0.5, 0.5, 0.5], ["Cl", "3c", 0, 0.5, 0.5]], "relaxed_in": "r²SCAN+rVV10", "starting_structure": "a calculated one from the Materials Project"}, "ground_state": {"method": "r²SCAN+rVV10", "program": "our DFT code", "energy_above_hull_meV_per_atom": 17, "magnetic_order": "ferromagnetic"}, "notes_on_the_results": {"notes": ["No conductivity was calculated, since the Boltzmann equation needs every phonon to be real.", "There are imaginary modes at 7 of the 10 wavevectors that were calculated. The lowest calculated mode is 47i cm⁻¹ at R. It has 100% of its kinetic energy on Cl. Cl moves furthest. So the crystal would distort at 0 K, unless zero-point motion prevents it. Heat can make such a structure stable, which harmonic phonons can't show.", "The remaining notes are on the crystal's structure and ground state.", "Another structure of this formula, one from the Materials Project in space group Pnma, lies 13 meV per atom below the crystal."]}, "run_times": {"this_property": ["Our DFT code, r²SCAN+rVV10 single point (5 atoms, 128 k-points, spin-polarised): 15 s on 4 vCPUs (AMD EPYC).", "Our DFT code, r²SCAN+rVV10 single point, 24 runs (spin-polarised): from 9 s (5 atoms, 128 k-points) to 59 s (20 atoms, 32 k-points) on 16 vCPUs (AMD EPYC), summing to 13 min.", "Our DFT code, PBEsol+U single point, 2 runs (5 atoms, spin-polarised): 6 s (54 k-points) and 6 s (256 k-points) on 4 vCPUs (AMD EPYC).", "Our DFT code, PBEsol+U relaxation (5 atoms, 54 k-points, spin-polarised, 4 steps): 9 s on 4 vCPUs (AMD EPYC).", "Our DFT code, PBEsol+U single point with band energies, 2 runs (5 atoms, 256 k-points, spin-polarised): 8 s (bands at 2 k-points) and 10 s (bands at 36 k-points) on 4 vCPUs (AMD EPYC).", "Our DFT code, PBEsol+U DFPT permittivity and Born charges with their ground state (5 atoms, 54 k-points, further k-points of its own for the field's response, spin-polarised): 30 s on 4 vCPUs (AMD EPYC).", "phonopy, phonon spectrum and thermal properties from given force constants (5 atoms): 2 s on 4 vCPUs (AMD EPYC).", "phonopy, phonon density of states from given force constants (5 atoms): 3 s on 4 vCPUs (AMD EPYC).", "Together these used 3.5 vCPU-hours."]}}